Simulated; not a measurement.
{"formula": "Zr2Zn3In", "space_group": "Fmmm", "property": "relaxed structure and formation energy", "method": {"name": "r²SCAN", "program": "dft", "known_error": "On alloys and other crystals with few anions or none in our tests, it missed measured formation enthalpies by 0.05 eV per atom and volumes by 1.5% on average. Its competing phases and elements may have used any of our builds. Put on one zero, their energies agreed within 0.13 meV per atom in nine of ten, but about one magnetic run in fifty ended in another state."}, "notes": ["A learned potential took the relaxation's first steps, and DFT finished it. No distortion of lower symmetry was looked for, except any that an order of spins or orbitals brings, so the crystal may be unstable against one.", "The hull is built from a list of measured and predicted phases of these elements, in the same method. Most of those were relaxed by a learned potential and then loosely by DFT, which in a few left the potential's cell as it was.", "In our tests the cohesive energies of 22 transition metals missed by 0.4 eV per atom on average, and a compound carries its elements' errors in proportion.", "The states at the Fermi level are averaged over about 0.1 eV.", "A label such as Zr1 counts that element's sites, in the structure's order.", "The formation energy is relative to ω-Zr (lower in r²SCAN than its usual form), hcp Zn and tetragonal In.", "Our list of phases has no other structure of this formula, so none was compared."], "structure": {"cell": {"a": 6.497, "b": 8.834, "c": 15.29}, "sites": [["Zr", "8f", 0.25, 0.25, 0.25], ["Zr", "8g", 0.2441, 0, 0], ["Zn", "8i", 0, 0, 0.1619], ["Zn", "16m", 0, 0.2428, 0.0806], ["In", "8i", 0, 0, 0.3342]], "relaxed_in": "r²SCAN", "before_relaxation": {"source": "a calculated one from the Alexandria database", "space_group": "Fmmm", "cell": {"a": 6.5, "b": 8.932, "c": 15.448}, "sites": [["Zr", "8f", 0.25, 0.25, 0.25], ["Zr", "8g", 0.2441, 0, 0], ["Zn", "8i", 0, 0, 0.162], ["Zn", "16m", 0, 0.243, 0.0806], ["In", "8i", 0, 0, 0.3341]]}}, "values": {"formation_energy_eV_per_atom": -0.355, "energy_above_hull_meV_per_atom": 27, "cohesive_energy_eV_per_atom": 3.39, "band_gap_eV": 0.0, "states_at_fermi_level_per_eV_per_atom": 0.45, "unenhanced_sommerfeld_coefficient_mJ_per_K2_per_mol_of_atoms": 1.07, "density_g_per_cm3": 7.47, "volume_Å3_per_atom": 18.28, "magnetic_order": "none", "dimensions_of_bonding": 3, "is_polar": false, "nearest_neighbours_Å": {"Zn–Zn": 2.46, "Zn–In": 2.62, "Zr–Zn": 2.94, "Zr–In": 3.03}, "neighbours": {"Zr1": "4 In at 3.03 Å, 8 Zn (4 at 3.05 and 4 at 3.06 Å) and 2 Zr at 3.25 Å", "Zr2": "10 Zn (6 at 2.94 and 4 at 3.07 Å), 2 In at 3.03 Å and 2 Zr at 3.17 and 3.33 Å", "Zn1": "2 Zn at 2.48 Å, 3 In (1 at 2.63 and 2 at 3.25 Å) and 6 Zr (2 at 2.94 and 4 at 3.05 Å)", "Zn2": "2 Zn at 2.46 and 2.48 Å, 1 In at 2.62 Å and 6 Zr (2 at 2.94, 2 at 3.06 and 2 at 3.07 Å)", "In": "5 Zn (2 at 2.62, 1 at 2.63 and 2 at 3.25 Å) and 6 Zr at 3.03 Å"}, "lowest_mixture_of_other_formulas": [{"formula": "ZrZn2", "space_group": "Fd-3m", "share_of_atoms": 0.667, "formation_energy_eV_per_atom": -0.374, "structure_is_from": "the Materials Project"}, {"formula": "Zr2In3", "space_group": "P4/m", "share_of_atoms": 0.185, "formation_energy_eV_per_atom": -0.42, "structure_is_from": "Alexandria"}, {"formula": "Zr2Zn3In3", "space_group": "Pmmm", "share_of_atoms": 0.148, "formation_energy_eV_per_atom": -0.371, "structure_is_by_analogy": true}], "energy_above_that_mixture_meV_per_atom": 27}, "notes_on_the_results": {"notes": ["No lower state came from starting with parallel or opposed spins."]}, "run_times": {"relaxation_and_ground_state": ["The learned potential PET-MAD, first guess at the structure, which DFT may not use (12 atoms): 17 s on 4 vCPUs (AMD EPYC).", "r²SCAN single point, 8 runs (12 atoms): from 12 s (189 k-points, light settings) to 28 s (384 k-points) on 4 vCPUs (AMD EPYC), summing to 2.7 min.", "r²SCAN single point, 4 runs (spin-polarised, light settings): from 13 s (12 atoms, 189 k-points) to 25 s (24 atoms, 96 k-points) on 16 vCPUs (AMD EPYC), summing to 66 s.", "r²SCAN relaxation (12 atoms, 189 k-points, 5 steps): 11 s on 16 vCPUs (AMD EPYC).", "r²SCAN single point with band energies (12 atoms, 245 k-points, bands at 183 k-points): 16 s on 16 vCPUs (AMD EPYC).", "Together these used 37 vCPU-minutes."]}}